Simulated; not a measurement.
{"formula": "Nd2CuO4", "space_group": "I4/mmm", "property": "the optical frequencies, with the atoms that move in each", "method": {"name": "lattice dynamics at Γ, starting from the crystal as relaxed in rev-vdW-DF2", "program": "VASP 6.6.1", "run_in": "rev-vdW-DF2", "as_run": ["VASP calculated the vibrations at Γ from displacements in rev-vdW-DF2, for the relaxed crystal, in its magnetic order."], "in_general": "The harmonic frequencies at the zone centre of the primitive cell are calculated in the ground state's own method and magnetic order, for a metal or an insulator. They leave out the longitudinal shift, anharmonicity and the rest of the zone, so they can't show that a crystal is stable. Against 15 or more crystals' measurements, r²SCAN's and HSE06's highest frequency was typically 2 or 3% off, more if soft. Our DFT code gives the force constants, or VASP the forces on displaced atoms, from which our own scripts take them. The scripts impose the crystal's symmetry and the acoustic sum rule, and find the modes.", "caveats": ["The ground state's runs didn't search the filling of the open d or f shell, so a state of lower energy, perhaps with a gap, may have been missed.", "Our PAW files hold the 4f electrons of Nd in the core, as those of a trivalent ion, so its 4f moments and levels are left out unless a method treats that shell by name."]}, "notes": ["VASP calculated the vibrations at Γ from displacements in rev-vdW-DF2, for the relaxed crystal, in its magnetic order."], "values": {"lowest_optical_vibration_at_Γ_in_cm⁻¹": 120, "highest_vibration_at_Γ_without_the_longitudinal_shift_in_cm⁻¹": 505}, "structure": {"cell": {"a": 3.955, "c": 12.237}, "sites": [["Nd", "4e", 0, 0, 0.3509], ["Cu", "2a", 0, 0, 0], ["O", "4c", 0, 0.5, 0], ["O", "4d", 0, 0.5, 0.25]], "relaxed_in": "rev-vdW-DF2", "starting_structure": "a measured one from the Crystallography Open Database"}, "notes_on_the_results": {"notes": ["Optical vibrations at Γ in cm⁻¹, each with the element that has the largest share of its kinetic energy: 120 (×2, 53% Cu), 122 (×2, 99% Nd), 122 (81% Cu), 225 (100% Nd), 251 (87% O), 256 (100% O), 265 (×2, 81% O), 345 (100% O), 358 (×2, 90% O), 482 (×2, 88% O), 496 (97% O), 505 (×2, 99% O).", "Each element's frequency in cm⁻¹, if one of its atoms moved in every primitive cell, all in step, with the other atoms held, as a root mean square over sites and directions: Nd 146, Cu 196 and O 381. That leaves out the forces between an atom and its own copies, the nearest 4.0 Å away, so an atom that moved alone could be far faster. The root mean square of all the frequencies at Γ, with the three acoustic ones as zero, is 308 cm⁻¹."]}, "run_times": {"this_calculation": ["VASP, rev-vdW-DF2 forces in one displaced cell for Γ phonons, 9 runs (7 atoms, 972 k-points, spin-polarised): 1.9 to 5.8 min each on 16 vCPUs, summing to 35 min."]}}